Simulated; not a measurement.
{"formula": "Sr2La2MgMnO8", "space_group": "Pmm2", "property": "relaxed structure and formation energy", "method": {"name": "r²SCAN+U (U = 1.7 eV on Mn)", "program": "dft", "known_error": "On oxides and halides with a U in our tests, it missed measured formation enthalpies by 0.03 eV per atom and volumes by 1% on average. Its competing phases and elements may have used any of our builds. Put on one zero, their energies agreed within 0.13 meV per atom in nine of ten, but about one magnetic run in fifty ended in another state."}, "notes": ["A learned potential took the relaxation's first steps, and DFT finished it. No distortion of lower symmetry was looked for, except any that an order of spins or orbitals brings, so the crystal may be unstable against one.", "The hull is built from a list of measured and predicted phases of these elements, in the same method. Most of those were relaxed by a learned potential and then loosely by DFT, which in a few left the potential's cell as it was.", "The energies of the metals with a U, and of O₂, F₂ and Cl₂, each have a shift that is fitted to measured formation enthalpies.", "A label such as Sr1 counts that element's sites, in the structure's order.", "The relaxed crystal is itself among the listed phases, one from the Materials Project.", "Its gap is called direct or indirect in the zone of the magnetic cell, which is twice as large as the crystal's primitive cell and folds its bands.", "In our tests on oxides, the gap in r²SCAN with a U missed measured ones by 0.5 eV on average, and was about as often too wide as too narrow.", "r²SCAN+U can choose the wrong magnetic order, or give one to a crystal that really has none."], "values": {"formation_energy_eV_per_atom": -3.174, "energy_above_hull_meV_per_atom": 0, "band_gap_eV": 2.62, "gap_is_direct": true, "least_direct_gap_eV": 2.62, "density_g_per_cm3": 5.91, "volume_Å3_per_atom": 13.25, "magnetic_order": "antiferromagnetic", "kind_of_order_is_decided_in_this_method": true, "net_moment_μB_per_formula_unit": 0.0, "dimensions_of_bonding": 3, "is_polar": true, "nearest_neighbours_Å": {"Mn–O": 1.86, "Mg–O": 1.98, "La–O": 2.32, "Sr–O": 2.38}, "neighbours": {"Sr1, Sr2, Sr3 and Sr4": "9 O at 2.38 to 2.76 Å", "La1, La2, La3 and La4": "9 O at 2.32 to 2.76 Å", "Mg1 and Mg2": "6 O at 1.98 to 2.24 Å [MgO₆ octahedron, uneven bonds]", "Mn1 and Mn2": "6 O at 1.86 to 2.10 Å [MnO₆ octahedron, uneven bonds]", "O1, O2 and O3": "1 Mn at 1.93 to 1.98 Å, 3 Sr at 2.50 to 2.73 Å and 2 La at 2.73 Å", "O4": "1 Mn at 2.10 Å, 3 La (1 at 2.47 and 2 at 2.74 Å) and 2 Sr at 2.74 Å", "O5, O7 and O8": "1 Mg at 2.17 to 2.24 Å, 3 La (1 at 2.32 to 2.33 and 2 at 2.76 Å) and 2 Sr at 2.75 to 2.76 Å", "O6": "1 Mg at 2.06 Å, 3 Sr (1 at 2.38 and 2 at 2.74 Å) and 2 La at 2.74 Å", "O9 and O10": "1 Mn at 1.86 to 1.87 Å, 1 Mg at 1.98 to 1.99 Å, 2 La at 2.57 to 2.60 Å and 2 Sr at 2.63 to 2.65 Å"}, "shortest_distances_of_other_pairs_Å": {"La–Mg": 3.22, "La–Mn": 3.22, "Sr–Mn": 3.23, "Sr–Mg": 3.23, "Sr–La": 3.52, "La–La": 3.53, "Sr–Sr": 3.54, "Mg–Mn": 3.85}, "lowest_mixture_of_other_formulas": [{"formula": "La2MgMnO6", "space_group": "R-3", "share_of_atoms": 0.714, "formation_energy_eV_per_atom": -3.203, "structure_is_from": "the Materials Project"}, {"formula": "SrO", "space_group": "Fm-3m", "share_of_atoms": 0.286, "formation_energy_eV_per_atom": -3.05, "structure_is_from": "the Materials Project"}], "energy_above_that_mixture_meV_per_atom": -15}, "structure": {"cell": {"a": 5.441, "b": 5.442, "c": 12.533}, "sites": [["Sr", "1a", 0, 0, 0], ["Sr", "1a", 0, 0, 0.2821], ["Sr", "1b", 0, 0.5, 0.4975], ["Sr", "1c", 0.5, 0, 0.7846], ["La", "1b", 0, 0.5, 0.7786], ["La", "1c", 0.5, 0, 0.5031], ["La", "1d", 0.5, 0.5, -0.0001], ["La", "1d", 0.5, 0.5, 0.2816], ["Mg", "1c", 0.5, 0, 0.1391], ["Mg", "1d", 0.5, 0.5, 0.6413], ["Mn", "1a", 0, 0, 0.6413], ["Mn", "1b", 0, 0.5, 0.1435], ["O", "1a", 0, 0, 0.4837], ["O", "1a", 0, 0, 0.7979], ["O", "1b", 0, 0.5, 0.2978], ["O", "1b", 0, 0.5, 0.9757], ["O", "1c", 0.5, 0, 0.3179], ["O", "1c", 0.5, 0, 0.9748], ["O", "1d", 0.5, 0.5, 0.4672], ["O", "1d", 0.5, 0.5, 0.8144], ["O", "4i", 0.2408, 0.2446, 0.6413], ["O", "4i", 0.2459, 0.263, 0.1424]], "relaxed_in": "r²SCAN+U (U = 1.7 eV on Mn)", "before_relaxation": {"source": "a calculated one from the Materials Project", "space_group": "Pmm2", "cell": {"a": 5.504, "b": 5.506, "c": 12.614}, "sites": [["Sr", "1a", 0, 0, 0], ["Sr", "1a", 0, 0, 0.2834], ["Sr", "1b", 0, 0.5, 0.4986], ["Sr", "1c", 0.5, 0, 0.7859], ["La", "1b", 0, 0.5, 0.7797], ["La", "1c", 0.5, 0, 0.5032], ["La", "1d", 0.5, 0.5, 0.0006], ["La", "1d", 0.5, 0.5, 0.2822], ["Mg", "1c", 0.5, 0, 0.1395], ["Mg", "1d", 0.5, 0.5, 0.6424], ["Mn", "1a", 0, 0, 0.642], ["Mn", "1b", 0, 0.5, 0.1444], ["O", "1a", 0, 0, 0.4832], ["O", "1a", 0, 0, 0.7999], ["O", "1b", 0, 0.5, 0.3001], ["O", "1b", 0, 0.5, 0.9731], ["O", "1c", 0.5, 0, 0.32], ["O", "1c", 0.5, 0, 0.9754], ["O", "1d", 0.5, 0.5, 0.4658], ["O", "1d", 0.5, 0.5, 0.817], ["O", "4i", 0.2416, 0.2455, 0.6421], ["O", "4i", 0.2473, 0.2631, 0.1432]]}}, "notes_on_the_results": {"notes": ["Through their 9 O, Sr1 and Sr2 each share faces with 1 Sr, 4 La, 2 Mg and 2 Mn, edges with 2 Sr and 2 La, and corners with 4 Sr, 4 La and 1 Mn. Through its 9 O, Sr3 shares faces with 5 La, 2 Mg and 2 Mn, edges with 2 Sr and 2 La, and corners with 8 Sr and 1 Mn. Through its 9 O, Sr4 shares faces with 5 La, 2 Mg and 2 Mn, edges with 2 Sr and 2 La, and corners with 8 Sr and 1 Mg. Through its 9 O, La1 shares faces with 5 Sr, 2 Mg and 2 Mn, edges with 2 Sr and 2 La, and corners with 8 La and 1 Mn. Through its 9 O, La2 shares faces with 5 Sr, 2 Mg and 2 Mn, edges with 2 Sr and 2 La, and corners with 8 La and 1 Mg. Through their 9 O, La3 and La4 each share faces with 4 Sr, 1 La, 2 Mg and 2 Mn, edges with 2 Sr and 2 La, and corners with 4 Sr, 4 La and 1 Mg. Through its 6 O, Mg1 shares faces with 4 Sr and 4 La, and corners with 1 Sr, 1 La and 4 Mn. Through its 6 O, Mg2 shares faces with 4 Sr and 4 La, and corners with 2 La and 4 Mn. Through its 6 O, Mn1 shares faces with 4 Sr and 4 La, and corners with 2 Sr and 4 Mg. Through its 6 O, Mn2 shares faces with 4 Sr and 4 La, and corners with 1 Sr, 1 La and 4 Mg.", "The formation energy is relative to fcc Sr (ferromagnetic in r²SCAN, unlike the real metal; the moments lower that metal by about 8 meV per Sr atom), double hcp La, hcp Mg, Mn's fitted energy and O₂'s fitted energy.", "Learned potentials relaxed some other structures of this formula and put them higher, and DFT didn't calculate them. The nearest is in space group P4/mmm, and is estimated to lie about 70 meV per atom higher.", "Occupations of the d shells' natural orbitals, out of 1 for each spin, with U = 1.7 eV on Mn: Mn1, majority 0.99 × 3, 0.49, 0.47 and minority 0.33 × 2, 0.14, 0.13 × 2; Mn2, majority 0.99 × 3, 0.48, 0.47 and minority 0.34, 0.31, 0.15, 0.14, 0.13."]}, "run_times": {"relaxation_and_ground_state": ["The learned potential PET-OMat, first guess at the structure, which DFT may not use (28 atoms): 9 s on 4 vCPUs (Intel Xeon).", "r²SCAN+U single point, 3 runs (28 atoms, spin-polarised): from 1.9 min to 4.5 min (both of those: 144 k-points) on 4 vCPUs, summing to 8.9 min.", "r²SCAN+U single point, 2 runs (spin-polarised): 44 s (28 atoms, 100 k-points) and 84 s (56 atoms, 72 k-points) on 16 vCPUs (Intel Xeon).", "r²SCAN+U relaxation (28 atoms, 36 k-points, spin-polarised, 7 steps): 57 s on 16 vCPUs (Intel Xeon).", "r²SCAN+U single point, 5 runs (28 atoms, light settings): from 36 s (36 k-points) to 52 s (36 k-points, spin-polarised) on 4 vCPUs (AMD EPYC), summing to 3.7 min.", "r²SCAN+U single point, 10 runs (spin-polarised): from 17 s (56 atoms, 16 k-points, light settings) to 65 s (56 atoms, 72 k-points) on 16 vCPUs (AMD EPYC), summing to 5.1 min.", "r²SCAN+U single point with band energies, 3 runs (56 atoms, 72 k-points, spin-polarised): from 1.8 min (bands at 20 k-points) to 6.2 min (bands at 36 k-points) on 16 vCPUs, summing to 11 min.", "Together these used 6.1 vCPU-hours."]}}